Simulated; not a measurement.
{"formula": "Y5PdZn4", "space_group": "P4/mmm", "property": "electric field gradients and quadrupole couplings", "method": {"name": "r²SCAN", "program": "dft", "known_error": "In our tests on 74 crystals, 83 quadrupole couplings of various elements lay typically 10% from the measured ones, and within 25% four times in five, though small ones can be far off."}, "caution": "Some of these results are doubtful; see the notes after them.", "structure": {"cell": {"a": 3.558, "c": 17.672}, "sites": [["Y", "1a", 0, 0, 0], ["Y", "2g", 0, 0, 0.2019], ["Y", "2g", 0, 0, 0.4035], ["Pd", "1d", 0.5, 0.5, 0.5], ["Zn", "2h", 0.5, 0.5, 0.1018], ["Zn", "2h", 0.5, 0.5, 0.3008]], "relaxed_in": "r²SCAN", "starting_structure": "a calculated one from the Alexandria database"}, "values": {"sites": null}, "ground_state": {"method": "r²SCAN", "program": "dft", "energy_above_hull_meV_per_atom": 2, "magnetic_order": "none"}, "notes_on_the_results": {"notes": ["The gradients are for atoms at rest. Vzz is the tensor's principal value of largest size, in 10²¹ V/m², and η its asymmetry. C_Q is the size of eQVzz/h, for ⁶⁷Zn, which has spin 5/2 and Q = +122 mb (Stone, IAEA, INDC(NDS)-0833, 2021). A site's number counts its element's sites in the structure's order. None is given as a value, since a gradient at Zn didn't settle.", "The gradient at Zn1 didn't settle, since its Vzz of about +0.06 changes by 0.06 on a coarser mesh of k-points.", "At Zn2, Vzz = +0.56 along c and η = 0, so ⁶⁷Zn has C_Q = 1.64 MHz and its highest NQR line at 0.493 MHz.", "Vzz at other sites: Y1 −0.36, Y2 +0.71, Y3 −0.18, Pd −1.75.", "At another element's site that isn't called unsure, a coarser mesh of k-points may change the gradient by up to a quarter, or by 0.04 × 10²¹ V/m² where it is small."]}, "run_times": {"this_property": ["r²SCAN single point with electric field gradients, 2 runs (10 atoms): 10 s (900 k-points) and 17 s (1,734 k-points) on 16 vCPUs (AMD EPYC)."]}}